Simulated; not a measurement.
{"formula": "Ca6Pt5Ag", "space_group": "Cmmm", "property": "electric field gradients and quadrupole couplings", "method": {"name": "r²SCAN", "program": "dft", "known_error": "These runs use's own PAW data, which differ from the ground state's."}, "notes": ["The gradients are for atoms at rest. Vzz is the tensor's principal value of largest size. A coupling is the size of eQVzz/h, for the isotope's tabulated quadrupole moment Q (Stone, IAEA, INDC(NDS)-0833, 2021). A site's number counts its element's sites in the structure's order.", "Spin–orbit coupling is left out, which can move the gradients at and beside Pt. In our tests it moved some heavy elements' by next to nothing, and Bi's in Bi₂Se₃ by over half."], "caution": "Some of these results are doubtful; see the notes after them.", "values": {"sites": {"Ca1": {"Vzz_1e21_V_per_m2": -0.8, "asymmetry": 0.98, "isotope": "43Ca", "quadrupole_coupling_size_MHz": 0.786, "highest_NQR_line_MHz": 0.151}, "Ca2": {"Vzz_1e21_V_per_m2": 0.5, "asymmetry": 0.41, "isotope": "43Ca", "quadrupole_coupling_size_MHz": 0.492, "highest_NQR_line_MHz": 0.104}, "Pt1": {"Vzz_1e21_V_per_m2": -4.29, "asymmetry": 0.64, "Vzz_axis": "along b"}, "Pt2": {"Vzz_1e21_V_per_m2": -1.41, "asymmetry": 0.34, "Vzz_axis": "along a"}, "Pt3": {"Vzz_1e21_V_per_m2": -1.96, "asymmetry": 0.01, "Vzz_axis": "along c"}, "Ag": {"Vzz_1e21_V_per_m2": 1.01, "asymmetry": 0.02}}}, "structure": {"cell": {"a": 4.929, "b": 14.829, "c": 7.02}, "sites": [["Ca", "4k", 0, 0, 0.2382], ["Ca", "8n", 0, 0.3286, 0.2453], ["Pt", "2b", 0.5, 0, 0], ["Pt", "4i", 0, 0.1657, 0], ["Pt", "4j", 0, 0.1601, 0.5], ["Ag", "2c", 0.5, 0, 0.5]], "relaxed_in": "r²SCAN", "starting_structure": "a calculated one from the Alexandria database"}, "ground_state": {"method": "r²SCAN", "program": "dft", "energy_above_hull_meV_per_atom": 37, "magnetic_order": "none"}, "notes_on_the_results": {"notes": ["At Pt1, a coarser mesh of k-points changes the gradient by 8%.", "At Pt2, a coarser mesh of k-points changes the gradient by 11%.", "At Pt3, a coarser mesh of k-points changes the gradient by 8%.", "By Löwdin's projections in the DFT code, Pt1's d orbitals hold 9.24 electrons, and dxy + dx²−y² − (dxz + dyz)/2 − dz² is −0.01, with z along the axis of Vzz; Pt2's d orbitals hold 9.23 electrons, and dxy + dx²−y² − (dxz + dyz)/2 − dz² is 0.00, with z along the axis of Vzz; Pt3's d orbitals hold 9.25 electrons, and dxy + dx²−y² − (dxz + dyz)/2 − dz² is 0.00, with z along the axis of Vzz. These counts move charge from anions to cations, so they compare only between sites with like neighbours, and to about 0.03 electron. A positive imbalance makes Vzz more positive, but uneven p orbitals, which aren't counted, often outweigh it.", "The gradient at Pt1, Pt2 and Pt3 is what is left of large parts that cancel.", "At Ca1, Ca2 and Ag, a coarser mesh of k-points may change the gradient by up to a quarter, or by 0.04 × 10²¹ V/m² where it is small.", "We haven't compared a gradient at Pt1, Pt2 and Pt3 with measurement, so the known error doesn't cover it.", "Where the asymmetry is near 1, Vzz's sign and axis say little."]}, "run_times": {"this_property": ["r²SCAN single point with electric field gradients (12 atoms, 756 k-points): 2.4 min on 4 vCPUs (Intel Xeon).", "r²SCAN single point with electric field gradients on a coarser k-mesh as a check (12 atoms, 360 k-points): 61 s on 4 vCPUs (Intel Xeon).", "r²SCAN single point (12 atoms, 360 k-points): 14 s on 16 vCPUs (AMD EPYC).", "Together these used 17 vCPU-minutes."]}}